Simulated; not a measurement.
{"formula": "MoTe2", "space_group": "P2_1/m", "property": "Seebeck coefficient against doping and temperature", "of": {"carriers": "holes"}, "method": {"name": "Boltzmann equation at a constant relaxation time, on HSE06's bands with spin–orbit coupling, as our own script fitted them to its levels and r²SCAN's", "program": "The DFT code and BoltzTraP2 26.3.1", "known_error": "In our tests on five undoped semimetals at 300 K, it had the wrong sign in two, and missed the measured coefficients by 8 to 79 μV/K, while it gave another, Fe₂VAl, a false gap of about 1 eV. In later tests with the DFT code on ScAs and WSi₂, whose bands overlap by over 1 eV, it had the right signs, and missed their small coefficients by up to 7 μV/K. In our tests on 16 doped crystals with gaps under 1 eV in r²SCAN, it missed 66 measured coefficients by 20 μV/K in the median, and nine in ten by under 70."}, "notes": ["BoltzTraP2 interpolated the bands from 659 k-points that symmetry leaves distinct, and misses further points near the edges by about 6 meV.", "Each mass is that of one parabolic band with as many holes and the same conductivity or Seebeck coefficient. Those are of the holes alone, and count the undoped crystal's own among them.", "The values without an axis are for grains of all orientations side by side. In so low a symmetry the axes are the conductivity's principal ones, which are found anew at each doping and temperature.", "While one sign of carrier conducts, the coefficient depends on how the relaxation time changes with energy, and not on its length. The second set of values has scattering in proportion to the density of states, which in doped crystals missed measurements by more, nearly always falling short, and sometimes had the wrong sign. Among undoped semimetals it had the measured sign in CoSi, NbP, NbAs, TaAs and ScAs, but on r²SCAN's bands not in Fe₂VAl.", "Doping only moves the Fermi level in the static crystal's bands, which is crude at 10²¹ per cm³. Phonon drag and polarons are left out, and whether the crystal can be so doped or so heated isn't calculated."], "caution": "Some of these results are doubtful; see the notes after them.", "values": {"net_doping_per_cm3": [1e+18, 1e+19, 1e+20, 1e+21], "seebeck_coefficient_microvolt_per_K": {"300 K": [-31, -22, 51, 52], "600 K": [-35, -32, 5, 89], "900 K": [-28, -26, -5, 97]}, "seebeck_coefficient_with_scattering_by_density_of_states_microvolt_per_K": {"300 K": [-47, -44, -15, 33], "600 K": [-71, -70, -60, 50], "900 K": [-63, -63, -58, 38]}, "seebeck_coefficient_by_axis_microvolt_per_K": {"best conducting": {"300 K": [-58, -52, 75, 50], "600 K": [-72, -70, -39, 89], "900 K": [-69, -67, -48, 102]}, "second": {"300 K": [-12, -1, 11, 63], "600 K": [-15, -11, 29, 97], "900 K": [1, 3, 24, 97]}, "third": {"300 K": [25, 35, 99, 35], "600 K": [51, 54, 79, 66], "900 K": [64, 65, 78, 85]}}, "conductivity_over_relaxation_time_1e18_per_ohm_m_s": {"300 K": [7.1, 7.0, 7.8, 27], "600 K": [13, 13, 13, 28], "900 K": [19, 19, 19, 30]}, "conductivity_over_relaxation_time_by_axis_1e18_per_ohm_m_s": {"best conducting": {"300 K": [11, 11, 10, 39], "600 K": [19, 19, 17, 39], "900 K": [29, 29, 27, 41]}, "second": {"300 K": [8.0, 8.0, 9.9, 28], "600 K": [16, 16, 16, 31], "900 K": [23, 23, 23, 35]}, "third": {"300 K": [2.5, 2.5, 3.5, 15], "600 K": [4.5, 4.5, 5.0, 14], "900 K": [5.9, 6.0, 6.3, 13]}}, "undoped_seebeck_coefficient_microvolt_per_K": {"300 K": -32, "600 K": -35, "900 K": -28}, "undoped_seebeck_coefficient_with_scattering_by_density_of_states_microvolt_per_K": {"300 K": -47, "600 K": -71, "900 K": -63}, "undoped_seebeck_coefficient_by_axis_microvolt_per_K": {"best conducting": {"300 K": -58, "600 K": -72, "900 K": -69}, "second": {"300 K": -14, "600 K": -15, "900 K": 1}, "third": {"300 K": 23, "600 K": 51, "900 K": 64}}, "undoped_conductivity_over_relaxation_time_1e18_per_ohm_m_s": {"300 K": 7.1, "600 K": 13, "900 K": 19}, "undoped_conductivity_over_relaxation_time_by_axis_1e18_per_ohm_m_s": {"best conducting": {"300 K": 11, "600 K": 19, "900 K": 29}, "second": {"300 K": 8.0, "600 K": 16, "900 K": 23}, "third": {"300 K": 2.5, "600 K": 4.5, "900 K": 5.9}}, "undoped_carriers_of_each_sign_per_cm3": {"300 K": 4.4e+19, "600 K": 1.2e+20, "900 K": 2.1e+20}, "fermi_level_below_the_valence_band_top_eV": {"300 K": [0.01, 0.02, 0.05, 0.19], "600 K": [0.0, 0.0, 0.03, 0.18], "900 K": [-0.01, -0.01, 0.01, 0.16]}, "conductivity_mass_in_electron_masses": {"300 K": [0.44, 0.45, 0.52, 1.0], "600 K": [0.71, 0.71, 0.74, 1.0], "900 K": [0.88, 0.88, 0.89, 1.0]}, "seebeck_mass_in_electron_masses": {"300 K": [1.1, 1.1, 1.2, 1.7], "600 K": [1.4, 1.4, 1.4, 1.7], "900 K": [1.5, 1.5, 1.6, 1.7]}, "highest_power_factor_over_relaxation_time_1e10_W_per_m_K2_s": {"300 K": 7.2, "600 K": 22, "900 K": 28}, "doping_at_that_power_factor_per_cm3": {"300 K": 9e+20, "600 K": 1e+21, "900 K": 1e+21}, "seebeck_coefficient_at_that_power_factor_microvolt_per_K": {"300 K": 54, "600 K": 89, "900 K": 97}, "overlap_of_these_bands_eV": 0.04}, "structure": {"cell": {"a": 6.321, "b": 3.493, "c": 14.178, "beta": 92.65}, "sites": [["Mo", "2e", 0.1791, 0.25, 0.4929], ["Mo", "2e", 0.6807, 0.25, 0.0074], ["Te", "2e", 0.0838, 0.25, 0.1022], ["Te", "2e", 0.4078, 0.25, 0.8549], ["Te", "2e", 0.5614, 0.25, 0.3976], ["Te", "2e", 0.9356, 0.25, 0.645]], "relaxed_in": "r²SCAN+rVV10", "starting_structure": "a calculated one from the Materials Project"}, "ground_state": {"method": "r²SCAN+rVV10", "program": "dft", "energy_above_hull_meV_per_atom": 15, "magnetic_order": "none"}, "notes_on_the_results": {"notes": ["The bands are r²SCAN's, corrected by a fit to HSE06's own levels at 62 k-points. Near the edges the fit misses a point that is left out of it by about 27 meV, on average.", "The bands have an overlap of 0.04 eV, against an overlap of 0.06 eV in r²SCAN with spin–orbit coupling. A narrow gap or an overlap can change much with the method, and these results with it. HSE06 was made self-consistent on a thin k-mesh, which can widen a narrow gap by about 0.05 eV.", "Within 0.3 eV of their top, the valence bands have maxima at Γ (one valley) and at a point near k = (0.05, 0.11, −0.03) (4 valleys). Here k is in the reciprocal axes of the conventional cell. Near the valence band's top the fit misses one of HSE06's own levels by 72 meV, so a valley there may be only the fit's, and the holes' masses and coefficients may be well off. Near the conduction band's bottom the fit misses one of HSE06's own levels by 45 meV. Valleys with a barrier of under 15 meV between them count as one.", "If the real crystal has a gap, even HSE06 may leave it too narrow or closed, since the structure was relaxed without one, which can move the bonds that set it.", "The undoped crystal's own electrons and holes change the coefficient by 10 μV/K or more up to 10²⁰ per cm³ at 300 K, up to 10²⁰ at 600 K and up to 10²¹ at 900 K, and the second set's often at heavier doping and lower temperature too. Those values, of which some even have their sign reversed, hang on the overlap, and on giving electrons and holes the same relaxation time.", "The undoped values hang on the overlap, and the coefficient above all on the assumption that electrons and holes have the same relaxation time.", "The highest power factor is sought among the dopings of 10¹⁷ to 10²¹ per cm³ that give the coefficient the carriers' own sign, and leave the Fermi level within 0.5 eV of the overlap. At 600 and 900 K it is still rising at one of those limits. At 300, 600 and 900 K its coefficient is under 100 μV/K in size, so the carriers' own conduction of heat would leave a poor thermoelectric.", "The remaining notes are on the crystal's structure and ground state.", "The crystal lies 15 meV per atom above another structure of this formula, a measured one (COD 9009147) in space group P6_3/mmc."]}, "run_times": {"this_property": ["r²SCAN single point (12 atoms, 30 k-points): 11 s on 4 vCPUs (Intel Xeon Platinum 8488C).", "r²SCAN single point (12 atoms, 288 k-points): 11 s on 16 vCPUs (AMD EPYC).", "r²SCAN single point with band energies, 3 runs (12 atoms, 160 k-points): from 7 s (bands at 24 k-points) to 14 s (bands at 212 k-points) on 16 vCPUs (AMD EPYC), summing to 33 s.", "r²SCAN+SOC single point with band energies, 15 runs (12 atoms, 180 k-points): from 37 s (bands at 4 k-points) to 68 s (bands at 65 k-points) on 16 vCPUs (AMD EPYC), summing to 14 min.", "Gaussian-process model of a hybrid's correction to the bands, 5 runs: 2 to 3 s each on 4 vCPUs (AMD EPYC), summing to 12 s.", "HSE06+SOC single point with band energies, 8 runs (12 atoms, 18 k-points, light settings): from 4.7 min (bands at 6 k-points) to 10 min (bands at 9 k-points) on 32 vCPUs (AMD EPYC), summing to 51 min.", "BoltzTraP2, band interpolation and Boltzmann transport (12 atoms, 12 bands, 659 irreducible k-points): 18 s on 4 vCPUs (AMD EPYC).", "BoltzTraP2, band interpolation and search for valleys (12 atoms, 12 bands, 659 irreducible k-points): 14 s on 4 vCPUs (AMD EPYC).", "Together these used 31 vCPU-hours."]}}